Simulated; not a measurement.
{"film": "amorphous In–Ga–Zn oxide (In:Ga:Zn = 1:3:2)", "defect": "one added H", "method": "Plane-wave PAW DFT in VASP 6.6.1, with the potentials In_d, Ga_d_GW, Zn, O and H, at 450 eV, in a periodic amorphous cell of about 72 metal atoms, made self-consistent at the one k-point (¼, ¼, ¼). Each run begins with a rough one in PBEsol, which in a charged cell gives a BRMIX warning, as it starts from neutral atoms. Every run is a single point at a structure that r²SCAN relaxed in our DFT code, in a cell that a learned potential had quenched. A defect's structure is a minimum from a search about one site. It needn't be the lowest there, nor its charge the stable one. The cell has one defect for about 100 O, and a uniform background cancels any charge. Its O are matched to the perfect film's by the least movement, which also names any vacant site, and a distance from the defect is from the nearest of that site and its H. r²SCAN and LAK are meta-GGAs, and HSE06 is a screened hybrid. A quadrupole coupling, as NMR sees it, is C_Q = eQV_zz/h, where V_zz is the largest principal value in size of the electric field gradient at the nucleus, with the atoms at rest and no spin. η is that tensor's asymmetry, from 0 to 1, and near 1 the sign of C_Q means little. Q is 2.85783 for ²H, −25.58 for ¹⁷O, 772 for ¹¹⁵In, 107 for ⁷¹Ga and 122 for ⁶⁷Zn, in mb (Pyykkö, Mol. Phys. 116, 1328, 2018), the last good to 8%. The cores are frozen, so their polarisation is left out. The atoms described are any H, any hydroxyl's O, the nearest metal to any H on metal and, where electrons are trapped, the nearby metal or pair of metals whose spheres gain most s electrons in r²SCAN. Beside an H, those must also match the metals that hold the electrons in our DFT code. If that leaves no O or no metal, the most changed one is added, which is that within 4 Å whose 1s level the defect moves most, up or down. In, Ga and Zn count as bonded to O within 2.65, 2.35 and 2.5 Å, and to H within 2.45, 2.2 and 2.25, and H to O within 1.3.", "film's_making": "The film is modelled by 8 cubic, periodic and stoichiometric cells of 168 atoms, with no surface and no hydrogen of their own. A learned potential cooled each from a melt, at 10 K/ps from 1,900 to 700 K, at no pressure. r²SCAN relaxed the cells to zero pressure, though a cube keeps a shear stress of about 1 GPa, and aged them: it put a vacancy (neutral, and +2) or a proton at each O, or a hydride beside each metal atom, relaxed, undid that and relaxed again, and kept any form that was over 0.04 eV lower with no O–O or metal–metal bond. A wider search can still find lower ones. A sputtered or ALD film isn't made so, and its structure may differ.", "known_errors": "Against PySCF's r²SCAN with all electrons in 11 small molecules, the gradients at In, Ga and Zn were on average 10 to 12% too small with the usual potentials, and 2 to 4% with semicore ones, which free the next s and p shells. With either they were about 4% too small at O, and 3% too large at H. In four cells of amorphous InGaZnO₄, semicore potentials raised In's by 10%, Ga's by 9% and Zn's by 4%. No value here is corrected for that. In five defects' cells with the usual potentials, a cutoff of 600 eV or four k-points moved an element's in r²SCAN by under 1% on average. No larger cell was tried, and no second code has repeated a film.", "lab_check": "Against seven measured couplings of Zn, Ga and O in crystalline oxides and hydroxides, r²SCAN's median miss was 20%, which misses our bar of 15%, LAK's 20% and HSE06's 18%. r²SCAN's were 20 to 26% too small at three Ga, 43% at the one Zn, and up to 17% too large at three O. With semicore potentials, which we tried afterwards, its median miss was 18%. We found none at In or H, or in a film.", "series": "Quadrupole couplings: added H atoms in amorphous In–Ga–Zn oxide (In:Ga:Zn = 1:3:2)", "cell": {"name": "cell 1, site 87, from a later search", "atoms_with_no_defect": "In12 Ga36 Zn24 O96", "side_Å": 12.82, "film's_density_g/cm³": 5.48}, "charge": "+1", "hydrogen_is": "a hydroxyl", "atoms_within_4_Å_of_the_defect_or_described_below,_by_their_numbers_in_this_cell,_xyz_in_Å": "H 168: 0.00 0.00 0.00; O 97: -0.54 -0.21 0.79; O 154: 1.13 0.34 -1.36; Zn 60: 0.28 -1.89 1.34; O 143: -1.46 -0.66 -2.01; In 3: -1.15 1.61 1.67; Ga 29: 0.28 -0.52 -2.72; O 87: 1.99 -2.00 0.09; Zn 69: 0.83 2.25 -1.60; Ga 39: -2.19 0.99 -1.69; O 76: 0.04 2.92 0.55; O 118: -0.52 -3.05 -0.16; In 9: 2.96 -0.44 -0.85; O 126: -2.83 1.32 0.02; Ga 42: -1.80 -2.36 -1.26; O 111: -0.96 2.17 -2.24; O 167: 1.57 -1.16 2.75; O 148: 2.67 1.61 1.61; Ga 22: 1.81 0.64 3.00; O 92: 0.23 1.57 3.23; O 149: 0.91 -2.26 -2.69; Ga 44: 1.81 3.16 0.98; In 10: -3.76 -0.42 0.86; O 104: -3.24 -2.16 -0.16; Ga 16: 1.15 -3.62 -0.87; O 99: 2.35 3.07 -0.78; O 81: -2.97 0.76 2.50", "about_this_form": ["The film doesn't go back once this defect is undone, so its changes include a lasting rearrangement."], "nuclei": [{"nucleus": "²H of atom 168", "is": "a hydroxyl's H", "neighbours_(and_how_many_O_each_metal_has)": "nearest O at 0.983 and 1.80 Å; its O has Zn at 1.95 Å (5 O), In at 2.10 Å (6 O)", "C_Q_MHz": {"r²SCAN": 0.236, "LAK": 0.235, "HSE06": 0.237}, "η": {"r²SCAN": 0.09, "LAK": 0.09, "HSE06": 0.09}}, {"nucleus": "¹⁷O of atom 97", "is": "a hydroxyl's O", "neighbours_(and_how_many_O_each_metal_has)": "Zn at 1.95 Å (5 O), In at 2.10 Å (6 O); H at 0.983 Å", "from_the_defect_Å": 0.98, "in_the_perfect_film": "Ga at 1.87 Å (4 O), Zn at 2.00 Å (5 O), In at 2.12 Å (5 O)", "moved_from_there_Å": 1.44, "in_the_perfect_film_in_r²SCAN": {"C_Q_MHz": 4.33, "η": 0.59}, "C_Q_MHz": {"r²SCAN": 6.02, "LAK": 5.89, "HSE06": 6.16}, "η": {"r²SCAN": 0.83, "LAK": 0.98, "HSE06": 0.8}}, {"nucleus": "¹¹⁵In of atom 3", "is": "the most changed metal within 4 Å", "neighbours": "O at 2.08, 2.09, 2.10, 2.17, 2.38 and 2.39 Å; nearest metal Zn at 2.94 Å", "from_the_defect_Å": 2.59, "in_the_perfect_film": "O at 2.06, 2.10, 2.12, 2.16 and 2.32 Å; nearest metal Zn at 2.96 Å", "moved_from_there_Å": 0.19, "in_the_perfect_film_in_r²SCAN": {"C_Q_MHz": 403, "η": 0.2}, "C_Q_MHz": {"r²SCAN": -112, "LAK": -112, "HSE06": -118}, "η": {"r²SCAN": 0.53, "LAK": 0.55, "HSE06": 0.54}}], "other_atoms_within_4_Å": {"columns": "the atom (and its neighbours), its distance from the defect in Å, C_Q in MHz in the perfect film in r²SCAN, the same here in r²SCAN, LAK and HSE06, and η here in r²SCAN", "rows": ["O 154 (InGaZn) 1.80 4.47 3.78 3.52 3.94 0.86", "Zn 60 (5 O) 2.34 -19.2 16.6 16.9 16.7 0.53", "O 143 (Ga3) 2.57 5.32 5.51 5.16 5.69 0.28", "Ga 29 (4 O) 2.78 11.5 12.6 12.8 13.4 0.56", "O 87 (In2GaZn) 2.82 3.16 3.01 2.80 3.17 0.81", "Zn 69 (5 O) 2.88 -20.7 -26.8 -27.1 -27.9 0.49", "Ga 39 (4 O) 2.94 8.7 11.1 11.1 11.7 0.96", "O 76 (InGaZn2) 2.97 2.67 3.11 2.97 3.22 0.83", "O 118 (Ga2Zn) 3.09 4.36 -3.73 -3.51 -3.88 0.92", "In 9 (5 O) 3.11 265 -245 -242 -258 1.00", "O 126 (In2Ga2, was In2Ga) 3.13 3.74 2.14 2.04 2.22 0.20", "Ga 42 (4 O) 3.22 19.4 21.3 21.3 22.0 0.30", "O 111 (InGaZn) 3.26 3.48 4.11 3.81 4.28 0.48", "O 167 (Ga2Zn) 3.37 -5.26 -5.36 -5.07 -5.56 0.61", "O 148 (InGa2) 3.51 4.50 4.89 4.58 5.14 0.37", "Ga 22 (4 O) 3.56 11.7 11.8 11.8 12.2 0.57", "O 92 (InGaZn) 3.60 5.11 5.14 4.70 5.40 0.46", "O 149 (Ga3Zn) 3.63 -3.88 -3.77 -3.62 -3.86 0.49", "Ga 44 (4 O) 3.77 -11.0 -8.8 -8.8 -9.2 0.75", "In 10 (5 O) 3.88 218 -194 -192 -206 0.92", "O 104 (In2Ga) 3.89 5.35 5.58 5.08 5.89 0.13", "Ga 16 (6 O) 3.89 19.6 20.1 20.3 20.6 0.75", "O 99 (Ga2Zn) 3.95 -2.69 -2.96 -2.81 -3.12 0.55", "O 81 (In2GaZn, was InGaZn2) 3.95 2.23 3.20 2.95 3.37 0.22"]}, "run_times": ["r²SCAN ground state, with core levels and field gradients, in VASP, 2 runs (168 to 169 atoms): 674 to 764 s each on 16 vCPUs (AMD EPYC).", "LAK ground state, with core levels and field gradients, in VASP (169 atoms): 777 s on 16 vCPUs (AMD EPYC).", "HSE06 ground state, with core levels and field gradients, in VASP (169 atoms): 2,003 s on 16 vCPUs (Intel Xeon)."]}